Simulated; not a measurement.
{"formula": "NiPtZn2", "space_group": "Pmmn", "property": "electric field gradients and quadrupole couplings", "method": {"name": "r²SCAN", "program": "our DFT code", "known_error": "These runs use's own PAW data, which differ from the ground state's."}, "notes": ["The gradients are for atoms at rest. Vzz is the tensor's principal value of largest size. A coupling is the size of eQVzz/h, for the isotope's tabulated quadrupole moment Q (Stone, IAEA, INDC(NDS)-0833, 2021).", "Spin–orbit coupling is left out, which can move the gradients at and beside Pt. In our tests it moved some heavy elements' by next to nothing, and Bi's in Bi₂Se₃ by over half.", "We haven't compared a gradient at Pt with measurement, so the known error doesn't cover it."], "caution": "Some of these results are doubtful; see the notes after them.", "values": {"sites": {"Ni": {"Vzz_1e21_V_per_m2": 0.42, "asymmetry": 0.93, "isotope": "61Ni", "quadrupole_coupling_size_MHz": 1.66, "highest_NQR_line_MHz": 0.94}, "Pt": {"Vzz_1e21_V_per_m2": -6.64, "asymmetry": 0.22, "Vzz_axis": "along b (towards a neighbouring Ni)"}, "Zn": {"Vzz_1e21_V_per_m2": 0.82, "asymmetry": 0.08, "isotope": "67Zn", "quadrupole_coupling_size_MHz": 2.41, "highest_NQR_line_MHz": 0.722}}}, "structure": {"origin_choice": 2, "cell": {"a": 4.293, "b": 5.58, "c": 4.341}, "sites": [["Ni", "2a", 0.25, 0.25, 0.2159], ["Pt", "2b", 0.25, 0.75, 0.2137], ["Zn", "4e", 0.25, -0.0001, 0.716]], "relaxed_in": "r²SCAN", "starting_structure": "a calculated one from the Alexandria database"}, "ground_state": {"method": "r²SCAN", "program": "our DFT code", "energy_above_hull_meV_per_atom": 27, "magnetic_order": "none"}, "notes_on_the_results": {"notes": ["By Löwdin's projections in our DFT code, Pt's d orbitals hold 9.35 electrons, and dxy + dx²−y² − (dxz + dyz)/2 − dz² is +0.02, with z along the axis of Vzz. These counts move charge from anions to cations, so they compare only between sites with like neighbours, and to about 0.03 electron. A positive imbalance makes Vzz more positive, but uneven p orbitals, which aren't counted, often outweigh it.", "The gradient at Pt is what is left of large parts that cancel.", "The gradient at Ni is less sure than the known error says. In our repeats of gradients over 0.3 × 10²¹ V/m² that passed our other checks, our DFT code's and VASP's sizes differed by over a quarter at 17 of 48 sites of Ni, against 4% of the sites of most other elements.", "At Ni and Zn, a coarser mesh of k-points may change the gradient by up to a quarter, or by 0.04 × 10²¹ V/m² where it is small.", "Where the asymmetry is near 1, Vzz's sign and axis say little.", "The remaining notes are on the crystal's structure and ground state.", "The crystal lies 27 meV per atom above another structure of this formula, one from OQMD in space group I4/mmm."]}, "run_times": {"this_property": ["Our DFT code, r²SCAN single point with electric field gradients (8 atoms, 3,960 k-points): 2.4 min on 4 vCPUs (Intel Xeon).", "Our DFT code, r²SCAN single point with electric field gradients on a coarser k-mesh as a check (8 atoms, 1,760 k-points): 72 s on 4 vCPUs (Intel Xeon).", "Our DFT code, r²SCAN single point (8 atoms, 864 k-points): 48 s on 4 vCPUs (Intel Xeon).", "Together these used 18 vCPU-minutes."]}}